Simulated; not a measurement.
{"formula": "Ba2CaBi2", "space_group": "Cmc2_1", "property": "relaxed structure and formation energy", "method": {"name": "r²SCAN+rVV10", "program": "our DFT code", "known_error": "On compounds with a large volume per atom in our tests, it missed measured formation enthalpies by 0.06 eV per atom and volumes by 1.7% on average. Its competing phases and elements may have used one too. Put on one zero, their energies agreed within 0.13 meV per atom in nine of ten, but about one magnetic run in fifty ended in another state."}, "notes": ["A learned potential took the relaxation's first steps, and DFT finished it. No distortion of lower symmetry was looked for, except any that an order of spins or orbitals brings, so the crystal may be unstable against one.", "The values with spin–orbit coupling rest on a further run, with no atom moved. All the others leave it out. In our tests on six compounds, our DFT code and VASP differed by 0.01 eV per atom on average in the coupling's effect on the formation energy.", "The hull is built from a list of measured and predicted phases of these elements, in the same method. Most of those were relaxed by a learned potential and then loosely by DFT, which in a few left the potential's cell as it was.", "Without spin–orbit coupling, which lowers free atoms of Tl, Pb, Bi and Po, the cohesive energy is too high.", "A label such as Ba1 counts that element's sites, in the structure's order.", "The formation energy is relative to bcc Ba, fcc Ca and rhombohedral Bi.", "Without spin–orbit coupling, the gap in r²SCAN+rVV10 of a compound of Pb, Bi or Po can be far wider than the real one, as it is in PbTe and Bi₂Te₃.", "With spin–orbit coupling a gap in r²SCAN+rVV10 is usually too narrow, so it needn't be nearer the real one than the gap without."], "structure": {"cell": {"a": 5.169, "b": 19.292, "c": 8.694}, "sites": [["Ba", "4a", 0, 0.0361, 0], ["Ba", "4a", 0, 0.2018, 0.3338], ["Ca", "4a", 0, 0.404, 0.1521], ["Bi", "4a", 0, 0.1762, 0.7428], ["Bi", "4a", 0, 0.438, 0.7903]], "relaxed_in": "r²SCAN+rVV10", "before_relaxation": {"source": "a calculated one from the Alexandria database", "space_group": "Cmc2_1", "cell": {"a": 5.2, "b": 19.507, "c": 8.889}, "sites": [["Ba", "4a", 0, 0.0373, 0], ["Ba", "4a", 0, 0.2023, 0.3413], ["Ca", "4a", 0, 0.4043, 0.1521], ["Bi", "4a", 0, 0.1766, 0.7436], ["Bi", "4a", 0, 0.4383, 0.7926]]}}, "values": {"formation_energy_eV_per_atom": -1.154, "energy_above_hull_meV_per_atom": 1, "cohesive_energy_eV_per_atom": 3.51, "band_gap_eV": 1.17, "gap_is_direct": false, "least_direct_gap_eV": 1.21, "density_g_per_cm3": 5.61, "volume_Å3_per_atom": 43.35, "magnetic_order": "none", "formation_energy_with_spin_orbit_eV_per_atom": -1.135, "band_gap_with_spin_orbit_eV": 0.8, "least_direct_gap_with_spin_orbit_eV": 0.88, "dimensions_of_bonding": 3, "is_polar": true, "nearest_neighbours_Å": {"Ca–Bi": 3.11, "Ba–Bi": 3.51}, "neighbours": {"Ba1": "5 Bi (1 at 3.51, 2 at 3.65 and 2 at 3.69 Å), 4 Ca (2 at 3.86 and 2 at 4.14 Å) and 1 Ba at 4.32 Å", "Ba2": "5 Bi (2 at 3.58, 1 at 3.59 and 2 at 3.75 Å), 3 Ca (1 at 4.21 and 2 at 4.30 Å) and 1 Ba at 4.32 Å", "Ca": "4 Bi (2 at 3.11, 1 at 3.21 and 1 at 3.28 Å) and 7 Ba at 3.86 to 4.30 Å", "Bi1": "2 Ca at 3.11 Å (112° apart) and 4 Ba (1 at 3.51, 2 at 3.58 and 1 at 3.59 Å)", "Bi2": "2 Ca at 3.21 and 3.28 Å (123° apart) and 6 Ba (2 at 3.65, 2 at 3.69 and 2 at 3.75 Å)"}, "lowest_mixture_of_other_formulas": [{"formula": "Ba3Bi2", "space_group": "I-42d", "share_of_atoms": 0.5, "formation_energy_eV_per_atom": -1.177, "structure_is_by_analogy": true}, {"formula": "BaCa2Bi2", "space_group": "P-3m1", "share_of_atoms": 0.5, "formation_energy_eV_per_atom": -1.133, "structure_is_by_analogy": true}], "energy_above_that_mixture_meV_per_atom": 1}, "notes_on_the_results": {"notes": ["Learned potentials relaxed some other structures of this formula and put them higher, and DFT didn't calculate them. The nearest is in space group P-3m1, and is estimated to lie about 95 meV per atom higher.", "The relaxed crystal is itself among the listed phases, one from Alexandria.", "No moments survive from a start with parallel spins.", "The band gap is indirect, from Γ to the zone-boundary point k = (0, 1, 0). The least direct gap lies at the zone-boundary point k = (0, 1, 0). Here k is in the reciprocal axes of the conventional cell."]}, "run_times": {"relaxation_and_ground_state": ["The learned potential PET-MAD, first guess at the structure, which DFT may not use (10 atoms): 14 s on 4 vCPUs (AMD EPYC).", "Our DFT code, r²SCAN+rVV10 single point, 2 runs (10 atoms): 15 s (20 k-points) and 28 s (24 k-points, spin-polarised) on 4 vCPUs (AMD EPYC).", "Our DFT code, r²SCAN+rVV10 relaxation (10 atoms, 24 k-points, 6 steps): 27 s on 4 vCPUs (AMD EPYC).", "Our DFT code, r²SCAN+rVV10 relaxation (10 atoms, 120 k-points, 2 steps): 12 s on 16 vCPUs (AMD EPYC).", "Our DFT code, r²SCAN+rVV10 single point with band energies (10 atoms, 24 k-points, bands at 49 k-points): 16 s on 16 vCPUs (AMD EPYC).", "Our DFT code, r²SCAN+rVV10 single point with band energies (10 atoms, 24 k-points, bands at 8 k-points): 15 s on 4 vCPUs (AMD EPYC).", "Our DFT code, r²SCAN+rVV10+SOC single point with band energies, 2 runs (10 atoms, 20 k-points): 21 s (bands at 9 k-points) and 26 s (with a search for the band edges over many further k-points) on 16 vCPUs (AMD EPYC).", "Together these used 27 vCPU-minutes."]}}